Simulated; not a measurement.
{"formula": "CaIr4Bi12", "space_group": "Im-3", "property": "optical response and colour of a metal", "method": {"name": "r²SCAN+rVV10", "program": "dft", "known_error": "In our tests on 21 metals, its reflectance near 633 nm missed the measured one by 4 percentage points in the median, but by 19 to 28 in copper, TiN and AuAl₂, and in an earlier test by 38 in VN."}, "notes": ["The spectrum is that of independent particles, without local fields or spin–orbit coupling. The free electrons' damping isn't calculated, but taken as 0.1 eV. The transitions between bands are smeared by 0.1 eV, and their lifetimes, which would smooth peaks and dips, are left out.", "A reflectance is a flat surface's at normal incidence, and the colour is that of its mirror reflection in daylight. They and ε are means over polarisations. The film is free-standing and has that mean ε, and the sunlight is AM1.5G. The sphere is far smaller than the wavelength, and a value for a range is a mean over photon energy.", "The lowest plasmon is taken as the first energy at which ε₁ rises through zero with an ε₂ under 2, or under 5 if that zero is sharp. The strongest peak of energy loss can lie far higher. Over 8 eV ε₁ often grazes zero, so the plasmon can be many eV wide, and another zero could have counted. Its energy hasn't been tested against measurement."], "values": {"unscreened_plasma_energy_of_free_electrons_eV": 2.18, "lowest_plasmon_eV": 14.64, "interband_onset_eV": null, "reflectance_percent": {"450 nm": 57, "550 nm": 58, "633 nm": 60, "650 nm": 60}, "permittivity_at_633_nm": {"ε1": 3.4, "ε2": 32}, "interband_ε2": {"0.5 eV": 40, "0.75 eV": 21, "1 eV": 23, "1.25 eV": 30, "1.5 eV": 40, "2 eV": 31, "3 eV": 18, "5 eV": 7.3}, "colour_CIELAB": {"L*": 81, "a*": 0, "b*": 1, "C*": 1}, "sunlight_absorbed_by_an_opaque_piece_percent": 42, "daylight_through_a_10_nm_film_percent": 15, "absorption_of_a_small_sphere_in_water_um2_per_um3": {"400 to 700 nm": 11, "700 to 1350 nm": 2.8}, "mean_interband_ε2_from_800_to_2500_nm": 29}, "structure": {"cell": {"a": 9.752}, "sites": [["Ca", "2a", 0, 0, 0], ["Ir", "8c", 0.25, 0.25, 0.25], ["Bi", "24g", 0, 0.1574, 0.335]], "relaxed_in": "r²SCAN+rVV10", "starting_structure": "a calculated one from the Alexandria database"}, "ground_state": {"method": "r²SCAN+rVV10", "program": "dft", "energy_above_hull_meV_per_atom": 21, "magnetic_order": "none"}, "notes_on_the_results": {"notes": ["The mean ε₁ first rises through zero at 0.39 eV, but with an ε₂ of 54 that is too damped to count as a plasmon. The lowest zero that is sharp, or has little loss, is the plasmon at 14.64 eV.", "Up to 8 eV, the mean ε₂ of the transitions between bands has a local peak of 40 at 1.6 eV. It is already over 1 at 0.3 eV, the lowest energy that is looked at, so no onset is given. A clear window, in which it stays under 1 just above the plasmon, is looked for only where the plasmon lies under 5 eV.", "The absorption of a small sphere of it in water has no strong, clear peak between 0.5 and 5 eV, but rises to 72 μm² per μm³ by 5 eV. The sphere's plasmon needs ε₁ near −3.5 and a small ε₂."]}, "run_times": {"this_property": ["r²SCAN+rVV10 single point with independent-particle optics (17 atoms, 5×5×5 k-mesh, 283 bands, k·p interpolation between the k-points): 91 s on 4 vCPUs (AMD EPYC)."]}}